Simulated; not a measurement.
{"formula": "Ca2HfO4", "space_group": "Pbca", "property": "orbital make-up of the electronic states", "method": {"name": "r²SCAN, with Löwdin's projections of the states", "program": "our DFT code", "known_error": "In our tests on 61 crystals, our DFT code and VASP agreed within 0.05 eV on a centre and 1 point on a share nine times in ten, but another choice of orbitals often changes a share by 10 to 60% of itself, and typically moves a centre by 0.1 eV, or by 0.3 for an early metal's d and 0.7 for a metal's p."}, "notes": ["Our DFT code projects the states on free atoms' orbitals, made orthogonal by Löwdin's method, and our own script averages over energy, so counts and shares are approximate.", "A shell's centre is the mean energy of the middle 80% of its filled states, over all its element's atoms, and its marks are the means around their 10% and 90% points. Its count includes its share of the bonds, so a formally empty shell has one too.", "What a shell has below the lowest energy that is counted, as in the 2s bands of N, O and F, is left out, so its count can be short.", "Energies are from the valence-band top, and states are counted down to −12 eV. A shell may have gaps between its marks, so its centre is a mean and needn't be a level. Weight in a distant band can pull a mark far out, and the centre too.", "The shares of the highest filled and the lowest empty state are means over any states that are degenerate with them. Those within 0.3 eV can differ, since a flatter band nearby can outweigh that state.", "The rest of the states lies in shells that aren't named, such as most elements' outer s, or in no orbital, as between the atoms. Most metals' empty p shells aren't projected on, so their neighbours' counts and shares take in part of that weight.", "The empty d shell of Ca is projected on for the shares, and not for the counts.", "The d shell of Ca is wide enough to take in part of the neighbours' states, so its weight in the filled states can be too high.", "These states are calculated without spin–orbit coupling, which would split Hf 5d.", "The remaining notes are on the crystal's structure and ground state.", "The gap in r²SCAN is typically 20 to 30% too narrow, by our tests."], "caution": "The crystal's structure or ground state is in some doubt; see the notes after the results.", "values": {"filled_shells": {"Hf 5d": {"electrons_per_atom": 1.8, "centre_eV": -2.56, "lower_mark_eV": -3.6, "upper_mark_eV": -1.3}, "O 2p": {"electrons_per_atom": 5.2, "centre_eV": -1.4, "lower_mark_eV": -3.1, "upper_mark_eV": -0.2}}, "shares_within_0.3_eV_of_the_valence_band_top_percent": {"O 2p": 94, "Ca 3d": 3, "the rest": 3}, "shares_within_0.3_eV_of_the_conduction_band_bottom_percent": {"Hf 5d": 70, "Ca 3d": 22, "O 2p": 5, "the rest": 2}, "shares_of_the_highest_filled_state_percent": {"O 2p": 95, "Ca 3d": 3, "the rest": 2}, "shares_of_the_lowest_empty_state_percent": {"Hf 5d": 74, "Ca 3d": 23, "O 2p": 2, "the rest": 1}}, "structure": {"cell": {"a": 5.639, "b": 5.766, "c": 11.841}, "sites": [["Ca", "8c", 0.0107, 0.0551, 0.3452], ["Hf", "4a", 0, 0, 0], ["O", "8c", 0.0955, 0.0416, 0.8321], ["O", "8c", 0.1971, 0.1989, 0.5337]], "relaxed_in": "r²SCAN", "starting_structure": "a calculated one from the Alexandria database"}, "ground_state": {"method": "r²SCAN", "program": "our DFT code", "energy_above_hull_meV_per_atom": 37, "magnetic_order": "none"}, "notes_on_the_results": {"notes": ["The remaining notes are on the crystal's structure and ground state.", "Another structure of this formula, one from the Materials Project in space group Pbam, lies 34 meV per atom below the crystal."]}, "run_times": {"this_property": ["Our DFT code, r²SCAN single point with density of states, 2 runs (28 atoms, 75 k-points, 500-point k-mesh for the density of states): 50 to 52 s each on 16 vCPUs (AMD EPYC).", "Of these, the runs added for the analysis of the shells (methods run: r²SCAN) used 13 vCPU-minutes.", "Of these, the runs added for the analysis of the band edges (methods run: r²SCAN) used 14 vCPU-minutes.", "A calculation may also rest on runs that weren't added for it."]}}